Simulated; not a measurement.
{"formula": "Rb6UMo4O18", "space_group": "C2/c", "property": "point defect", "of": {"defect": "O vacancy", "site": ["O", "8f", 0.0808, 0.1639, 0.101]}, "method": {"name": "r²SCAN supercell at one k-point, searched from several starting structures in PBEsol, corrected for its size, and set against HSE06's band edges", "program": "VASP 6.6.1, with our DFT code for the band edges and the permittivity, and pydefect 0.10.1 for the correction", "known_error": "Seven anion vacancies' levels were 0.6 eV from measured ones on average; formation energies were 0.5 eV off for Schottky and Frenkel pairs, nearly all in halides, and a like calculation of neutral oxygen vacancies was 0.8 eV off."}, "notes": ["The band edges are HSE06's, by our DFT code, 4.5 eV apart. Aligned by the mean electrostatic potential, HSE06's valence-band top lies 0.78 eV below r²SCAN's, and its conduction-band bottom 0.98 eV above r²SCAN's, whose gap is 2.74 eV with the supercell's settings. These values leave out spin–orbit coupling, which narrows the ground state's gap by 0.25 eV. Unless it is said below, a deep level stays put while those edges move, so its depth changes by that edge's shift.", "The remaining notes are on the crystal's structure and ground state.", "Where empty 5f levels set the gap, that in r²SCAN can be far narrower than a hybrid functional's, and we haven't tested it against measurement.", "With spin–orbit coupling a gap in r²SCAN is usually too narrow, so it needn't be nearer the real one than the gap without."], "caution": "Some of these results are doubtful; see the notes after them.", "values": {"stable_charges": null, "transition_levels": null, "formation_energy_with_fermi_level_at_valence_band_top_eV": null, "formation_energy_with_fermi_level_in_mid_gap_eV": null}, "structure": {"cell": {"a": 17.332, "b": 11.522, "c": 13.984, "beta": 127.67}, "sites": [["Rb", "4e", 0, 0.1822, 0.25], ["Rb", "4e", 0, 0.508, 0.25], ["Rb", "8f", 0.1407, 0.1753, 0.8361], ["Rb", "8f", 0.2126, 0.3613, 0.6671], ["U", "4a", 0, 0, 0], ["Mo", "8f", 0.064, 0.3139, 0.0452], ["Mo", "8f", 0.2381, 0.0596, 0.572], ["O", "8f", 0.0039, 0.0394, 0.877], ["O", "8f", 0.0104, 0.3057, 0.8909], ["O", "8f", 0.0168, 0.384, 0.4385], ["O", "8f", 0.0808, 0.1639, 0.101], ["O", "8f", 0.1432, 0.0955, 0.5889], ["O", "8f", 0.1671, 0.3399, 0.3499], ["O", "8f", 0.1769, 0.3839, 0.1241], ["O", "8f", 0.1869, 0.0636, 0.419], ["O", "8f", 0.2157, 0.4189, 0.8747]], "relaxed_in": "r²SCAN", "starting_structure": "a calculated one from the Materials Project"}, "ground_state": {"method": "r²SCAN", "program": "our DFT code", "energy_above_hull_meV_per_atom": 0, "magnetic_order": "none"}, "notes_on_the_results": {"notes": ["Charges from +2 to 0 were calculated, in a supercell of 58 atoms whose images lie 10.4 Å apart. There, at one mean-value k-point, away from Γ, VASP relaxed nine defect structures with PBEsol, and then, with r²SCAN, the best at each charge that the defect held. A relaxation stops, often at its first step in the second functional, once it is predicted to gain under 4 meV more in the first or 8 meV in the second, and that gain is counted. One that runs out of steps may have up to 50 meV left. The size correction (after Kumagai and Oba) uses a static permittivity of 6.5 to 7.6 by axis. Of three sites it is on the one that is lowest at a charge of +2, by 0.00 and 0.14 eV in PBEsol. Its other charges were started only there, and on another site its levels may differ. Of the nine sites that O has, only three were calculated.", "The defect's levels aren't settled, since at a charge of +1 a run didn't finish or didn't settle.", "The study goes on without counting those runs of the defect, so none of the numbers below is settled. As the Fermi level rises through the gap, the defect's charge goes from +2 to +1, then 0. (+2/+1) lies 2.84 eV above the valence-band top and 1.66 eV below the conduction-band bottom: its electron traps itself on a single U (one with 6 O neighbours). That comes from the closed shell's own orbital, counted from the band edge, which avoids the self-interaction that spreads such a carrier. This level moves with that edge, so HSE06's shift is no part of its depth. (+1/0) isn't settled: at a charge of 0, a further electron may well be held like the one before it, but this method can't show by how much. It isn't known whether the defect can turn negative.", "At a charge of +2, one O atom nearby moves 2.8 Å, into the empty site (so that the vacancy is then on that atom's site), and then has 1 Mo at 1.77 Å and 1 U at 2.34 Å. At a charge of +1 the defect has the trapped electron. 100% of its orbital is on one U. The U's 6 bonds to O, of 1.83 to 2.34 Å, lengthen by between 0.03 and 0.11 Å.", "Formation energy, not settled: −0.46 eV with the Fermi level in mid-gap (−4.95 eV at the valence-band top and 2.13 eV or less at the conduction-band bottom), under the conditions of growth that favour the defect most, with a chemical potential, counted from the element at 0 K, of −2.49 eV for O, in equilibrium with solid Rb₂MoO₄ from the Materials Project, solid MoO₂ from the Materials Project and solid RbUO₃ from the Materials Project. Under the conditions that favour it least, it costs 1.39 eV more. Where the energy is below zero, the defect would form until it had moved the Fermi level.", "At a charge of +1 the defect can capture a hole from the valence-band top, which frees 2.84 eV. Its luminescence isn't settled, since its levels aren't, so these numbers are only for information. The atoms then move, by 2.6 amu^½ Å in mass-weighted distance, and give 0.79 eV to phonons, so the emission peaks at 2.05 eV. Of that relaxation, 0.35 eV is the correction for the cell's size, mostly for the ions' polarisation beyond it. The motion and its forces are only those within the cell. By the forces that set off that motion, the phonons' mean energy is 81 meV, and so the Huang–Rhys factor is 9.7. That makes the band 0.59 eV wide at half its height in the cold, and 0.62 eV at 300 K. The two states' parabolas cross 1.3 eV up, which is the classical barrier to capture without light. Any error in HSE06's gap passes into these energies.", "At a charge of +1 at least one starting structure didn't settle, or rearranged the whole cell, and is left out. Much of the conduction-band bottom lies on U, whose 5f levels r²SCAN misplaces, so the defect's levels are less sure than usual.", "These further numbers aren't settled. A state at a charge of +1 isn't counted, since some of the charge is in a band. If it is counted, then by r²SCAN's own states, at +2, +1 and 0, without the trapped one, the metastable (+1/0) lies 0.98 eV below the conduction-band bottom, and (+2/0) lies 0.70 eV below the conduction-band bottom. A carrier in a wide orbital is counted from its band edge there, and moves with it from r²SCAN to HSE06. The energy of so spread an electron depends on the cell. At its one k-point, the perfect crystal's lowest empty level lies 0.01 eV above the conduction-band bottom.", "At a charge of +2 the vacancy has moved from the site that is named to a neighbouring one, which may be of another kind. Only the nearest neighbours are listed, so longer bonds may be left out.", "The remaining notes are on the crystal's structure and ground state.", "The ground state's band edges weren't searched for again with spin–orbit coupling, so its gap with that may be too wide."]}, "run_times": {"this_property": ["Our DFT code, r²SCAN single point (58 atoms, 12 k-points): 8 s on 16 vCPUs (AMD EPYC).", "Our DFT code, HSE06 single point with band energies (58 atoms, 9 k-points, bands at 1 k-point): 5.7 min on 32 vCPUs (Intel Xeon).", "Our DFT code, r²SCAN single point with band energies (58 atoms, 18 k-points, bands at 4 k-points): 14 s on 16 vCPUs (AMD EPYC).", "Our DFT code, r²SCAN DFPT Γ-point phonons, permittivity and Born charges with their ground state (58 atoms, 16 k-points, 16-point k-mesh for the field's response in a reduced basis): 2.7 h on 32 vCPUs (Intel Xeon).", "pydefect, finite-size charge corrections, 10 runs: 2 to 3 s each on 4 vCPUs (AMD EPYC), summing to 27 s.", "Its runs, timed or not, include those on the perfect crystal, and any on an element, but not those behind its hull of competing phases."]}}